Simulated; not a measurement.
{"formula": "KNiNpS3", "space_group": "Cmcm", "property": "magnetic ground state among collinear orders", "method": {"name": "r²SCAN", "program": "dft", "known_error": "On compounds of Ce, Yb and the actinides in our tests, it told rightly whether a magnet has a net moment or is an antiferromagnet in 29 of 41, and gave moments to 30 of 43 that have no magnetic order."}, "notes": ["The moments are spins alone, and a site's is that within a sphere whose radius is about 0.4 of its atom's shortest bond.", "A label such as S1 counts that element's sites, in the structure's order.", "The values with spin–orbit coupling rest on a further run, with no atom moved and the spins started along c. All the others leave it out. A small change in an actinide's spin doesn't show that the coupling matters little.", "A partly filled 5f shell has several states in r²SCAN, and a calculation can end in one that is up to 0.1 eV per atom above the lowest, with another gap and another ranking of the magnetic orders.", "The moments on neptunium are the spins alone, without the orbital moment, which opposes the spin and is usually as large or larger. The real moments on neptunium, and their order, may be quite different, or they may vanish.", "r²SCAN puts the filled 5f levels of neptunium too high and the empty ones too low, so the real gap may be much wider than r²SCAN's."], "caution": "Some of these results are doubtful; see the notes after them.", "structure": {"cell": {"a": 4.001, "b": 13.602, "c": 10.434}, "sites": [["K", "4c", 0, 0.259, 0.25], ["Ni", "4c", 0, 0.5343, 0.25], ["Np", "4a", 0, 0, 0], ["S", "4c", 0, 0.9483, 0.25], ["S", "8f", 0, 0.3759, 0.567]], "relaxed_in": "r²SCAN", "starting_structure": "a calculated one from the Open Quantum Materials Database"}, "values": {"magnetic_order": "antiferromagnetic", "kind_of_order_is_decided_in_this_method": true, "net_moment_μB_per_formula_unit": 0.0, "site_moments_μB": {"Ni": [0.82, -0.82], "Np": [3.02, -3.02], "S1": [0.06, -0.06], "S2": [0.08, -0.08, 0.02, -0.02]}, "with_spin_orbit": {"sizes_of_spin_moments_μB": {"Ni": 0.81, "Np": 2.85}}, "without_it_on_the_same_k_points": {"sizes_of_spin_moments_μB": {"Ni": 0.82, "Np": 3.02}}, "list_of_orders": [{"order": "Ni opposed to Np (spins opposed in all of the Ni–Np pairs at 3.32 Å, none of the Ni–Ni pairs at 3.93 Å, none of the Np–Np pairs at 5.22 Å and all of the Ni–Np pairs at 6.84 Å) (1.0 μB on Ni)", "energy_meV_per_magnetic_atom": 0}, {"order": "spins opposed in all of the Ni–Np pairs at 3.32 Å, none of the Ni–Ni pairs at 3.93 Å, none of the Np–Np pairs at 5.22 Å and none of the Ni–Np pairs at 6.84 Å (1.0 μB on Ni)", "energy_meV_per_magnetic_atom": 0.1}, {"order": "spins opposed in half of the Ni–Np pairs at 3.32 Å, all of the Ni–Ni pairs at 3.93 Å, none of the Np–Np pairs at 5.22 Å and none of the Ni–Np pairs at 6.84 Å", "energy_meV_per_magnetic_atom": 3.1}, {"order": "the ground state's order (spins opposed in half of the Ni–Np pairs at 3.32 Å, none of the Ni–Ni pairs at 3.93 Å, all of the Np–Np pairs at 5.22 Å and half of the Ni–Np pairs at 6.84 Å)", "energy_meV_per_magnetic_atom": 6.7}]}, "ground_state": {"method": "r²SCAN", "program": "dft", "energy_above_hull_meV_per_atom": 0}, "notes_on_the_results": {"notes": ["By their coarse meshes of k-points, the list's energies can be several meV off.", "With no atom moved, an order that alternates from cell to cell lies 13 meV per Ni or Np atom lower than the order that the search found.", "Spins are opposed in half of the Ni–Np pairs at 3.32 Å and in none of the Ni–Ni pairs at 4.00 Å. The spins form (001) layers 2.6 Å apart, two up and two down. The pairs that S bridges at over 140° are Np–S–Np at 5.22 Å (150°), all opposed.", "This is the lowest state found from 13 collinear starts. The list's distances and energies, per Ni or Np atom, are from rougher runs with fewer k-points, on the structure relaxed from parallel spins. With the two compared states relaxed and with the full k-points, this state lies 8.7 meV per Ni or Np atom below the state that parallel spins led to. The order that is lowest in the list ends 8.7 meV per Ni or Np atom above this one. Some spins of a parallel start turned over by themselves, so there is no relaxed parallel state to compare with. The list leaves out further states, from +3.3 up. In the list, the states at 0 and +0.1 are metals.", "In its magnetic order, a distortion shifts atoms by up to 0.02 Å, which is averaged out in the structure that is given."]}}